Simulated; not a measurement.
{"formula": "Nb3WMo2", "space_group": "Imma", "property": "orbital make-up of the electronic states", "method": {"name": "r²SCAN, with Löwdin's projections of the states", "program": "our DFT code", "known_error": "In our tests on 61 crystals, our DFT code and VASP agreed within 0.05 eV on a centre and 1 point on a share nine times in ten, but another choice of orbitals often changes a share by 10 to 60% of itself, and typically moves a centre by 0.1 eV, or by 0.3 for an early metal's d and 0.7 for a metal's p."}, "notes": ["Our DFT code projects the states on free atoms' orbitals, made orthogonal by Löwdin's method, and our own script averages over energy, so counts and shares are approximate.", "A shell's centre is the mean energy of the middle 80% of its filled states, over all its element's atoms, and its marks are the means around their 10% and 90% points. Its count includes its share of the bonds, so a formally empty shell has one too.", "Energies are from the Fermi level, and states are counted down to −17 eV. A shell may have gaps between its marks, so its centre is a mean and needn't be a level. Weight in a distant band can pull a mark far out, and the centre too.", "Densities of states are of both spins, and are converged to about 5%, except beside narrow peaks and in dips. Those at the Fermi level are averaged over about 0.1 eV, so beside a steep edge they take in its tail.", "The rest of the states lies in shells that aren't named, such as most elements' outer s, or in no orbital, as between the atoms. Most metals' empty p shells aren't projected on, so their neighbours' counts and shares take in part of that weight.", "These states are calculated without spin–orbit coupling, which would split W 5d."], "values": {"filled_shells": {"Nb 4d": {"electrons_per_atom": 4.2, "centre_eV": -2.11, "lower_mark_eV": -3.9, "upper_mark_eV": -0.6}, "W 5d": {"electrons_per_atom": 4.9, "centre_eV": -2.05, "lower_mark_eV": -3.8, "upper_mark_eV": -0.5}, "Mo 4d": {"electrons_per_atom": 5.3, "centre_eV": -1.98, "lower_mark_eV": -3.7, "upper_mark_eV": -0.5}}, "states_at_the_fermi_level_per_eV_per_atom": 0.56, "mean_states_per_eV_per_atom_in_ranges_from_the_fermi_level": {"−1.5 to 0 eV": 1.24, "−0.3 to 0 eV": 0.73, "0 to 0.3 eV": 0.51, "0 to 1.5 eV": 0.46}, "shares_at_the_fermi_level_percent": {"Nb 4d": 34, "Mo 4d": 31, "W 5d": 16, "the rest": 20}, "states_at_the_fermi_level_per_eV_per_atom_of_its_element": {"Nb 4d": 0.37, "W 5d": 0.52, "Mo 4d": 0.51}}, "structure": {"cell": {"a": 4.556, "b": 6.443, "c": 13.669}, "sites": [["Nb", "4a", 0, 0, 0], ["Nb", "8h", 0, 0.0011, 0.3337], ["W", "4e", 0, 0.25, 0.8326], ["Mo", "4e", 0, 0.25, 0.1665], ["Mo", "4e", 0, 0.25, 0.5008]], "relaxed_in": "r²SCAN", "starting_structure": "a calculated one from the Alexandria database"}, "ground_state": {"method": "r²SCAN", "program": "our DFT code", "energy_above_hull_meV_per_atom": 10, "magnetic_order": "none"}, "notes_on_the_results": {"notes": ["Within 1.5 eV of the Fermi level the density of states, per eV and atom and averaged over about 0.1 eV, is highest (1.83) at −0.75 eV. It stays above half of that from −2.43 to −0.23 eV, which reaches beyond those 1.5 eV. Within 1.5 eV of the Fermi level it is lowest (0.32) at +1.20 eV."]}, "run_times": {"this_property": ["Our DFT code, r²SCAN single point with density of states (12 atoms, 8×8×8 k-mesh, 15×15×15 k-mesh for the density of states): 53 s on 16 vCPUs (AMD EPYC)."]}}